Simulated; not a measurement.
{"formula": "PrNi", "space_group": "Cmcm", "property": "an error bar on a formation energy", "method": {"name": "BEEF-vdW's ensemble, starting from the crystal as relaxed in r²SCAN", "program": "VASP 6.6.1", "settings": {"compare": "elements"}, "run_in": "BEEF-vdW", "as_run": ["Energies in BEEF-vdW, by VASP. Each spread is one standard deviation over its ensemble of functionals, with the structures and densities held.", "The crystal was relaxed again in BEEF-vdW, without spin, as its ground state had no moments, and its volume grew by 3.0%."], "by_quantity": ["formation energy: BEEF-vdW, with its ensemble's spread"], "in_general": "The crystal, its elements and competing phases are relaxed in BEEF-vdW, a trained functional with an ensemble of variants (Wellendorff et al., 2012). Of our 124 nonmagnetic compounds, 65% had a measured enthalpy within one spread. BEEF-vdW's formation enthalpies were 0.18 eV per atom too shallow for insulators, 0.12 for carbides, nitrides and borides, and about right for intermetallics. The spread misses errors that all variants share, as in NiO. VASP gives the energies, their parts, forces and stresses, and ASE makes the ensemble's members from the parts. Our own scripts step the structures to their minima, take differences between phases, and work out the members' spread and shares.", "caveats": ["Our PAW files hold the 4f electrons of Pr in the core, as those of a trivalent ion, so its 4f moments and levels are left out unless a method treats that shell by name."]}, "notes": ["Energies in BEEF-vdW, by VASP. Each spread is one standard deviation over its ensemble of functionals, with the structures and densities held.", "It wasn't set against any competing phase."], "structure": {"cell": {"a": 3.856, "b": 10.713, "c": 4.311}, "sites": [["Pr", "4c", 0, 0.1369, 0.25], ["Ni", "4c", 0, 0.4322, 0.25]], "relaxed_in": "r²SCAN", "starting_structure": "a measured one from the Crystallography Open Database"}, "values": {"formation_energy_in_BEEF-vdW_in_eV_per_atom": -0.328, "spread_of_the_formation_energy_over_BEEF-vdW's_ensemble_in_eV_per_atom": 0.105}, "notes_on_the_results": {"notes": ["The crystal was relaxed again in BEEF-vdW, without spin, as its ground state had no moments, and its volume grew by 3.0%.", "Formation energy: −0.328 eV per atom, with a spread of 0.105, from double hcp Pr (space group P6_3/mmc) and ferromagnetic fcc Ni (space group Fm-3m)."], "on_the_method": {"uncertainty_of_the_calculation": {"formation energy": "0.11 eV per atom"}}}, "run_times": {"this_calculation": ["VASP, BEEF-vdW single point (4 atoms, 75 k-points, light settings): 25 s on 16 vCPUs (AMD EPYC).", "The learned potential PET-OMat, finite-difference Hessian to precondition DFT's relaxation, 2 runs (4 atoms): 9 to 10 s each on 4 vCPUs (AMD EPYC).", "VASP, BEEF-vdW relaxation, 2 runs (4 atoms): 3.4 min (200 k-points, 5 steps) and 10 min (1,200 k-points, 6 steps) on 16 vCPUs (AMD EPYC).", "VASP, BEEF-vdW single point with its error ensemble, 3 runs: from 40 s (1 atom, 21×21×21 k-mesh, spin-polarised) to 2.4 min (4 atoms, 1,200 k-points) on 16 vCPUs, summing to 3.8 min.", "Together these used 4.7 vCPU-hours."]}}